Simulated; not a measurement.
{"formula": "Co2HTeO6", "space_group": "P1", "property": "electric field gradients and quadrupole couplings", "method": {"name": "r²SCAN+U (U = 2.3 eV on Co)", "program": "dft", "known_error": "In our tests on 74 crystals, none a known magnet or with a U, 83 quadrupole couplings lay typically 10% from the measured ones, but small ones can be far off, and in four salts with nearly degenerate d orbitals Fe's Mössbauer splittings were mostly 1.6 to 3 times too large."}, "notes": ["The gradients are for atoms at rest. Vzz is the tensor's principal value of largest size. A coupling is the size of eQVzz/h, for the isotope's tabulated quadrupole moment Q (Stone, IAEA, INDC(NDS)-0833, 2021). A site's number counts its element's sites in the structure's order.", "Spin–orbit coupling is left out, which can move the gradients at and beside Te. In our tests it moved some heavy elements' by next to nothing, and Bi's in Bi₂Se₃ by over half.", "The gradients are those of the magnetic state, whose order, uneven filling of the orbitals or slight distortion can give a site a gradient or an asymmetry that the structure's symmetry forbids. Where it makes a site's atoms differ, the largest is given. An NQR line leaves out the hyperfine field of that order, which would split it.", "Our tests had no ²H. Where water or a CH₃, NH₃ or NH₄ group turns, a measured coupling is an average, and can be far smaller.", "The remaining notes are on the crystal's structure and ground state.", "In our tests on oxides, the gap in r²SCAN with a U missed measured ones by 0.5 eV on average, and was about as often too wide as too narrow.", "r²SCAN+U can choose the wrong magnetic order, or give one to a crystal that really has none."], "caution": "Some of these results are doubtful; see the notes after them.", "structure": {"cell": {"a": 5.018, "b": 5.039, "c": 5.181, "alpha": 69.74, "beta": 81.35, "gamma": 60.42}, "sites": [["Co", "1a", 0, 0, 0], ["Co", "1a", 0.3268, 0.4796, 0.621], ["H", "1a", 0.1717, 0.2364, 0.2507], ["Te", "1a", 0.6626, 0.6829, 0.9961], ["O", "1a", 0.3223, 0.0598, 0.7762], ["O", "1a", 0.3384, 0.6189, 0.2177], ["O", "1a", 0.6922, 0.4149, 0.7916], ["O", "1a", 0.7087, 0.8907, 0.2137], ["O", "1a", 0.9794, 0.2426, 0.2256], ["O", "1a", 0.9723, 0.7784, 0.7827]], "relaxed_in": "r²SCAN+U (U = 2.3 eV on Co)", "starting_structure": "a calculated one from the Alexandria database"}, "values": {"sites": {"Co1": {"Vzz_1e21_V_per_m2": -3.03, "asymmetry": 0.28, "Vzz_axis": "towards a neighbouring O", "isotope": "59Co", "quadrupole_coupling_size_MHz": 30.7, "highest_NQR_line_MHz": 6.54}, "Co2": {"Vzz_1e21_V_per_m2": 2.16, "asymmetry": 0.86, "Vzz_axis": "towards a neighbouring O", "isotope": "59Co", "quadrupole_coupling_size_MHz": 21.9, "highest_NQR_line_MHz": 4.33}, "H": {"Vzz_1e21_V_per_m2": 3.76, "asymmetry": 0.07, "isotope": "2H", "quadrupole_coupling_size_MHz": 0.26, "highest_NQR_line_MHz": 0.199}, "Te": {"Vzz_1e21_V_per_m2": -12.6, "asymmetry": 0.91}, "O1": {"Vzz_1e21_V_per_m2": -10.3, "asymmetry": 0.73, "isotope": "17O", "quadrupole_coupling_size_MHz": 6.35, "highest_NQR_line_MHz": 1.75}, "O2": {"Vzz_1e21_V_per_m2": -10.6, "asymmetry": 0.71, "isotope": "17O", "quadrupole_coupling_size_MHz": 6.54, "highest_NQR_line_MHz": 1.82}, "O3": {"Vzz_1e21_V_per_m2": -11.4, "asymmetry": 0.83, "isotope": "17O", "quadrupole_coupling_size_MHz": 7.06, "highest_NQR_line_MHz": 1.92}, "O4": {"Vzz_1e21_V_per_m2": -11.6, "asymmetry": 0.92, "isotope": "17O", "quadrupole_coupling_size_MHz": 7.19, "highest_NQR_line_MHz": 1.93}, "O5": {"Vzz_1e21_V_per_m2": -11.1, "asymmetry": 0.85, "isotope": "17O", "quadrupole_coupling_size_MHz": 6.9, "highest_NQR_line_MHz": 1.87}, "O6": {"Vzz_1e21_V_per_m2": -10.7, "asymmetry": 0.61, "isotope": "17O", "quadrupole_coupling_size_MHz": 6.61, "highest_NQR_line_MHz": 1.87}}}, "ground_state": {"method": "r²SCAN+U", "program": "dft", "energy_above_hull_meV_per_atom": 49, "magnetic_order": "antiferromagnetic"}, "notes_on_the_results": {"notes": ["By Löwdin's projections, Co1's d orbitals hold 7.24 electrons, and dxy + dx²−y² − (dxz + dyz)/2 − dz² is −0.08, with z along the axis of Vzz; Co2's d orbitals hold 7.21 electrons, and dxy + dx²−y² − (dxz + dyz)/2 − dz² is +0.17, with z along the axis of Vzz. These counts move charge from anions to cations, so they compare only between sites with like neighbours, and to about 0.03 electron. A positive imbalance makes Vzz more positive, but uneven p orbitals, which aren't counted, often outweigh it.", "Where the asymmetry is near 1, Vzz's sign and axis say little.", "The remaining notes are on the crystal's structure and ground state.", "The electrons with a U may settle in several states, and this is the lowest that a search found in this cell."]}, "run_times": {"this_property": ["r²SCAN+U single point with electric field gradients (20 atoms, 224 k-points, spin-polarised): 8.6 min on 16 vCPUs (Intel Xeon).", "r²SCAN+U single point (20 atoms, 224 k-points, spin-polarised): 2.9 min on 16 vCPUs (Intel Xeon).", "Together these used 3.1 vCPU-hours."]}}